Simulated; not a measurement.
{"formula": "TlCrGeCl6", "space_group": "P312", "property": "effective masses", "method": {"name": "r²SCAN+U+rVV10 without spin–orbit coupling or phonons, as the bare bands' conductivity masses, averaged over each edge's carriers at 300 K", "program": "The DFT code and BoltzTraP2 26.3.1"}, "notes": ["A carrier's mass is the harmonic mean over directions.", "The distance to the next band is the least at one k-point, among the states within 0.1 eV of the edge.", "The masses are averaged over magnetic domains.", "Spin–orbit coupling on its heavy atoms can change the masses markedly.", "The moments are held in their order, which a real crystal may have lost at 300 K. Another order, even of nearly the same energy, can halve or double a heavy mass.", "These masses can depend strongly on the U, and with the same U two codes differed by a quarter in one of our tests. Real carriers in such a crystal may hop as small polarons, which are left out.", "The remaining notes are on the crystal's structure and ground state.", "In our tests on five chlorides and bromides, the gap in r²SCAN with a U was up to 1.5 eV too narrow.", "r²SCAN+U+rVV10 can choose the wrong magnetic order, or give one to a crystal that really has none."], "caution": "Some of these results are doubtful; see the notes after them.", "values": {"electron_mass_mₑ": 5.4, "electron_masses_by_direction_mₑ": {"in the ab plane": 5.8, "along c": 4.7}, "electron_density_of_states_mass_mₑ": 6.7, "effective_density_of_conduction_states_at_300_K_per_cm3": 4.4e+20, "distance_to_the_next_conduction_band_of_its_spin_eV": 0.0, "hole_mass_mₑ": 2.7, "hole_masses_by_direction_mₑ": {"in the ab plane": 2.9, "along c": 2.4}, "hole_density_of_states_mass_mₑ": 2.4, "effective_density_of_valence_states_at_300_K_per_cm3": 9.6e+19, "distance_to_the_next_valence_band_of_its_spin_eV": 0.17}, "structure": {"cell": {"a": 6.558, "c": 6.762}, "sites": [["Tl", "1a", 0, 0, 0], ["Cr", "1d", "1/3", "2/3", 0.5], ["Ge", "1f", "2/3", "1/3", 0.5], ["Cl", "6l", 0.0335, 0.3836, 0.2948]], "relaxed_in": "r²SCAN+U+rVV10 (U = 1 eV on Cr)", "starting_structure": "a calculated one from the Alexandria database"}, "ground_state": {"method": "r²SCAN+U+rVV10", "program": "dft", "energy_above_hull_meV_per_atom": 67, "magnetic_order": "antiferromagnetic"}, "notes_on_the_results": {"notes": ["The magnetic cell is twice as large as the crystal's primitive cell. That folds the bands, so the next band can be the same one, brought from another wavevector."], "on_the_method": {"known_error": "We have no test on magnets or on bands as narrow as its electrons', whose masses depend strongly on the functional and the U, and whose real carriers often hop as small polarons."}}, "run_times": {"this_property": ["r²SCAN+U+rVV10 single point with band energies, 6 runs (18 atoms, 96 k-points, spin-polarised): from 54 s (bands at 1 k-point) to 4.0 min (bands at 320 k-points) on 16 vCPUs (Intel Xeon), summing to 14 min.", "BoltzTraP2, band interpolation and Boltzmann transport (18 atoms, 8 bands, 313 irreducible k-points): 7 s on 4 vCPUs (AMD EPYC).", "Together these used 3.8 vCPU-hours."]}}